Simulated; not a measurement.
{"formula": "Ti6CoBi2", "space_group": "P-62m", "property": "relaxed structure and formation energy", "method": {"name": "r²SCAN", "program": "dft", "known_error": "On magnetic metals in our tests, it missed measured formation enthalpies by 0.08 eV per atom and volumes by 2% on average. Its competing phases and elements may have used any of our builds. Put on one zero, their energies agreed within 0.13 meV per atom in nine of ten, but about one magnetic run in fifty ended in another state."}, "notes": ["A learned potential took the relaxation's first steps, and DFT finished it. No distortion of lower symmetry was looked for, except any that an order of spins or orbitals brings, so the crystal may be unstable against one.", "The values with spin–orbit coupling rest on a further run, with no atom moved and the spins started along c. All the others leave it out. In our tests on four compounds of Pb, formation energies lay 0.12 eV per atom below measured enthalpies on average without the coupling, and 0.03 below with it.", "The hull is built from a list of measured and predicted phases of these elements, in the same method. Most of those were relaxed by a learned potential and then loosely by DFT, which in a few left the potential's cell as it was.", "In our tests the cohesive energies of 22 transition metals missed by 0.4 eV per atom on average, and a compound carries its elements' errors in proportion.", "Without spin–orbit coupling, which lowers free atoms of Tl, Pb, Bi and Po, the cohesive energy is too high.", "The states at the Fermi level are averaged over about 0.1 eV.", "A label such as Ti1 counts that element's sites, in the structure's order.", "The formation energy is relative to ω-Ti (lower in r²SCAN than its usual form), ferromagnetic fcc Co (lower in r²SCAN than its usual form) and rhombohedral Bi.", "Our list of phases has no other structure of this formula, so none was compared.", "r²SCAN puts the magnetic metals Cr, Fe and Co too low in energy beside many of their compounds, so one that has been made can seem unstable, most of all where that element is among its competing phases. In our tests, the formation energies of CoSb, Co₂P, Zr₂Co, HfCo₂, FeGe, FeSi and Cr₃Si lay about 0.1 to 0.2 eV per atom above measured ones, but those of Pt's alloys with Cr or Fe (CrPt₃, FePt, FePt₃ and Fe₃Pt) lay about as far below.", "r²SCAN can give a metal moments that are too large, or that the real one lacks, and can choose the wrong order."], "caution": "Some of these results are doubtful; see the notes after them.", "structure": {"cell": {"a": 7.389, "c": 3.49}, "sites": [["Ti", "3f", 0.378, 0, 0], ["Ti", "3g", 0.7702, 0, 0.5], ["Co", "1a", 0, 0, 0], ["Bi", "2d", "1/3", "2/3", 0.5]], "relaxed_in": "r²SCAN", "before_relaxation": {"source": "a calculated one from the Alexandria database", "space_group": "P-62m", "cell": {"a": 7.439, "c": 3.46}, "sites": [["Ti", "3f", 0.3758, 0, 0], ["Ti", "3g", 0.7687, 0, 0.5], ["Co", "1a", 0, 0, 0], ["Bi", "2d", "1/3", "2/3", 0.5]]}}, "values": {"formation_energy_eV_per_atom": -0.223, "energy_above_hull_meV_per_atom": 35, "cohesive_energy_eV_per_atom": 4.38, "band_gap_eV": 0.0, "states_at_fermi_level_per_eV_per_atom": 0.54, "unenhanced_sommerfeld_coefficient_mJ_per_K2_per_mol_of_atoms": 1.27, "density_g_per_cm3": 7.69, "volume_Å3_per_atom": 18.33, "magnetic_order": "antiferromagnetic", "kind_of_order_is_decided_in_this_method": true, "net_moment_μB_per_formula_unit": 0.0, "formation_energy_with_spin_orbit_eV_per_atom": -0.202, "band_gap_with_spin_orbit_eV": 0.0, "states_at_fermi_level_with_spin_orbit_per_eV_per_atom": 0.54, "dimensions_of_bonding": 3, "is_polar": false, "nearest_neighbours_Å": {"Ti–Co": 2.43, "Ti–Bi": 2.9}, "neighbours": {"Ti1": "1 Co at 2.79 Å, 4 Bi at 2.90 Å and 8 Ti (4 at 3.00, 2 at 3.38 and 2 at 3.49 Å)", "Ti2": "2 Co at 2.43 Å (92° apart), 2 Bi at 2.92 Å and 10 Ti (6 at 2.94 to 3.00 and 4 at 3.38 to 3.49 Å)", "Co": "9 Ti (6 at 2.43 and 3 at 2.79 Å) [tricapped trigonal prism]", "Bi": "9 Ti (6 at 2.90 and 3 at 2.92 Å)"}, "shortest_distances_of_other_pairs_Å": {"Co–Co": 3.49, "Bi–Bi": 3.49}, "lowest_mixture_of_other_formulas": [{"formula": "Ti3Bi", "space_group": "C2/m", "share_of_atoms": 0.593, "formation_energy_eV_per_atom": -0.189, "structure_is_from": "our own calculations"}, {"formula": "Ti4CoBi2", "space_group": "I4/mcm", "share_of_atoms": 0.259, "formation_energy_eV_per_atom": -0.33, "structure_is_from": "the Materials Project"}, {"formula": "TiCo", "space_group": "Pm-3m", "share_of_atoms": 0.148, "formation_energy_eV_per_atom": -0.408, "structure_is_from": "the Materials Project"}], "energy_above_that_mixture_meV_per_atom": 35}, "notes_on_the_results": {"notes": ["The relaxed crystal is itself among the listed phases, one built by analogy with a form of Hf₆CoBi₂.", "In its magnetic order, a distortion strains the crystal by up to 0.3% and shifts atoms by up to 0.02 Å, which is averaged out in the structure that is given."]}, "run_times": {"relaxation_and_ground_state": ["The learned potential PET-OMat, first guess at the structure, which DFT may not use (9 atoms): 13 s on 4 vCPUs (AMD EPYC).", "r²SCAN single point, 8 runs: from 10 s (9 atoms, 250 k-points, light settings) to 40 s (18 atoms, 5×5×5 k-mesh, spin-polarised, light settings) on 4 vCPUs (AMD EPYC), summing to 2.8 min.", "r²SCAN single point, 5 runs: from 13 s (18 atoms, 180 k-points, light settings) to 7.4 min (36 atoms, 144 k-points, spin-polarised, light settings) on 16 vCPUs (AMD EPYC), summing to 10 min.", "r²SCAN relaxation, 2 runs (9 atoms, 275 k-points): 23 s (4 steps) and 27 s (6 steps) on 4 vCPUs (AMD EPYC).", "r²SCAN relaxation (18 atoms, 135 k-points, spin-polarised, 5 steps): 69 s on 16 vCPUs (AMD EPYC).", "r²SCAN single point with band energies (18 atoms, 256 k-points, bands at 141 k-points, spin-polarised): 2.3 min on 16 vCPUs (AMD EPYC).", "r²SCAN single point with density of states (18 atoms, 75 k-points, 600-point k-mesh for the density of states, spin-polarised): 84 s on 16 vCPUs (AMD EPYC).", "r²SCAN+SOC single point with density of states (18 atoms, 75 k-points, 600-point k-mesh for the density of states): 11 min on 16 vCPUs (AMD EPYC).", "Together these used 7.1 vCPU-hours."]}}